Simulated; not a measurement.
{"formula": "C6H6BrClKNO3S", "space_group": "P2_1/c", "property": "electric field gradients and quadrupole couplings", "method": {"name": "r²SCAN+rVV10", "program": "dft", "known_error": "In our tests on 74 crystals, 83 quadrupole couplings of various elements lay typically 10% from the measured ones, and within 25% four times in five, though small ones can be far off."}, "notes": ["The gradients are for atoms at rest. Vzz is the tensor's principal value of largest size. A coupling is the size of eQVzz/h, for the isotope's tabulated quadrupole moment Q (Stone, IAEA, INDC(NDS)-0833, 2021). A site's number counts its element's sites in the structure's order.", "Our tests had no ²H, and no ¹⁴N in a molecule. Where water or a CH₃, NH₃ or NH₄ group turns, a measured coupling is an average, and can be far smaller.", "The remaining notes are on the crystal's structure and ground state.", "The gap in r²SCAN+rVV10 is typically 20 to 30% too narrow, by our tests."], "caution": "Some of these results are doubtful; see the notes after them.", "values": {"sites": {"K": {"Vzz_1e21_V_per_m2": -0.68, "asymmetry": 0.93, "isotope": "39K", "quadrupole_coupling_size_MHz": 0.986, "highest_NQR_line_MHz": 0.56}, "C1": {"Vzz_1e21_V_per_m2": -2.05, "asymmetry": 0.28}, "C2": {"Vzz_1e21_V_per_m2": 3.3, "asymmetry": 0.18}, "C3": {"Vzz_1e21_V_per_m2": 3.21, "asymmetry": 0.15}, "C4": {"Vzz_1e21_V_per_m2": 2.51, "asymmetry": 0.21}, "C5": {"Vzz_1e21_V_per_m2": 2.56, "asymmetry": 0.24}, "C6": {"Vzz_1e21_V_per_m2": -3.63, "asymmetry": 0.52}, "O1": {"Vzz_1e21_V_per_m2": -14.3, "asymmetry": 0.81, "isotope": "17O", "quadrupole_coupling_size_MHz": 8.86, "highest_NQR_line_MHz": 2.42}, "O2": {"Vzz_1e21_V_per_m2": 12.6, "asymmetry": 0.1, "isotope": "17O", "quadrupole_coupling_size_MHz": 7.79, "highest_NQR_line_MHz": 2.33}, "O3": {"Vzz_1e21_V_per_m2": 11.8, "asymmetry": 0.08, "isotope": "17O", "quadrupole_coupling_size_MHz": 7.33, "highest_NQR_line_MHz": 2.2}, "N": {"Vzz_1e21_V_per_m2": 12.1, "asymmetry": 0.97, "isotope": "14N", "quadrupole_coupling_size_MHz": 5.97, "highest_NQR_line_MHz": 5.92}, "H1": {"Vzz_1e21_V_per_m2": 3.69, "asymmetry": 0.11, "isotope": "2H", "quadrupole_coupling_size_MHz": 0.255, "highest_NQR_line_MHz": 0.198}, "H2": {"Vzz_1e21_V_per_m2": 3.71, "asymmetry": 0.13, "isotope": "2H", "quadrupole_coupling_size_MHz": 0.256, "highest_NQR_line_MHz": 0.2}, "H3": {"Vzz_1e21_V_per_m2": 2.86, "asymmetry": 0.05, "isotope": "2H", "quadrupole_coupling_size_MHz": 0.198, "highest_NQR_line_MHz": 0.151}, "H4": {"Vzz_1e21_V_per_m2": 2.8, "asymmetry": 0.06, "isotope": "2H", "quadrupole_coupling_size_MHz": 0.193, "highest_NQR_line_MHz": 0.148}, "H5": {"Vzz_1e21_V_per_m2": 2.86, "asymmetry": 0.07, "isotope": "2H", "quadrupole_coupling_size_MHz": 0.197, "highest_NQR_line_MHz": 0.152}, "H6": {"Vzz_1e21_V_per_m2": 2.86, "asymmetry": 0.07, "isotope": "2H", "quadrupole_coupling_size_MHz": 0.198, "highest_NQR_line_MHz": 0.152}, "S": {"Vzz_1e21_V_per_m2": 1.12, "asymmetry": 0.57, "isotope": "33S", "quadrupole_coupling_size_MHz": 1.88, "highest_NQR_line_MHz": 0.991}, "Br": {"Vzz_1e21_V_per_m2": 94.4, "asymmetry": 0.02, "isotope": "79Br", "quadrupole_coupling_size_MHz": 705, "highest_NQR_line_MHz": 353}, "Cl": {"Vzz_1e21_V_per_m2": 34.9, "asymmetry": 0.11, "Vzz_axis": "towards a neighbouring C", "isotope": "35Cl", "quadrupole_coupling_size_MHz": 68.9, "highest_NQR_line_MHz": 34.5}}}, "structure": {"cell": {"a": 15.489, "b": 9.92, "c": 6.65, "beta": 99.96}, "sites": [["K", "4e", 0.0591, 0.1147, 0.3779], ["C", "4e", 0.266, 0.0569, 0.8823], ["C", "4e", 0.3067, 0.1819, 0.8936], ["C", "4e", 0.3065, 0.5566, 0.3174], ["C", "4e", 0.3896, 0.1944, 0.8419], ["C", "4e", 0.3889, 0.5448, 0.264], ["C", "4e", 0.4298, 0.0807, 0.779], ["O", "4e", 0.0511, 0.7021, 0.8617], ["O", "4e", 0.099, 0.0047, 0.7673], ["O", "4e", 0.1441, 0.1667, 0.047], ["N", "4e", 0.1617, 0.5897, 0.5932], ["H", "4e", 0.0782, 0.6645, 0.7521], ["H", "4e", 0.0971, 0.7416, 0.4381], ["H", "4e", 0.2743, 0.2694, 0.9427], ["H", "4e", 0.2747, 0.6542, 0.3124], ["H", "4e", 0.4221, 0.2086, 0.3504], ["H", "4e", 0.4219, 0.6324, 0.2168], ["S", "4e", 0.1609, 0.0392, 0.951], ["Br", "4e", 0.2452, 0.5649, 0.8394], ["Cl", "4e", 0.4651, 0.5938, 0.7767]], "relaxed_in": "r²SCAN+rVV10", "starting_structure": "a measured one from the Crystallography Open Database"}, "ground_state": {"method": "r²SCAN+rVV10", "program": "dft", "energy_above_hull_meV_per_atom": 347, "magnetic_order": "none"}, "notes_on_the_results": {"notes": ["Among the atoms of Cl, Vzz lies along 2 different directions.", "By Löwdin's projections, Cl's p orbital along the axis of Vzz holds 1.27 electrons, and the two across it 1.93 each on average. These counts move charge from anions to cations, so they compare only between sites with like neighbours, and to about 0.03 electron. In our tests such counts followed large changes of a gradient, but not always those of about 10%.", "Where the asymmetry is near 1, Vzz's sign and axis say little."]}, "run_times": {"this_property": ["r²SCAN+rVV10 single point with electric field gradients (80 atoms, 40 k-points): 50 s on 16 vCPUs (AMD EPYC).", "r²SCAN+rVV10 single point (80 atoms, 40 k-points): 57 s on 16 vCPUs (AMD EPYC).", "Together these used 29 vCPU-minutes."]}}